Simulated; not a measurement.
{"formula": "Ti5ZnIn4", "space_group": "P4/mmm", "property": "orbital make-up of the electronic states", "method": {"name": "r²SCAN, with Löwdin's projections of the states", "program": "our DFT code", "known_error": "In our tests on 61 crystals, our DFT code and VASP agreed within 0.05 eV on a centre and 1 point on a share nine times in ten, but another choice of orbitals often changes a share by 10 to 60% of itself, and typically moves a centre by 0.1 eV, or by 0.3 for an early metal's d and 0.7 for a metal's p."}, "notes": ["Our DFT code projects the states on free atoms' orbitals, made orthogonal by Löwdin's method, and our own script averages over energy, so counts and shares are approximate.", "A shell's centre is the mean energy of the middle 80% of its filled states, over all its element's atoms, and its marks are the means around their 10% and 90% points. Its count includes its share of the bonds, so a formally empty shell has one too.", "In our tests against measurement (in arXiv:1505.05245 and arXiv:2007.11150), r²SCAN put the d states of Zn and Cd 1.6 to 3.2 eV too high.", "Energies are from the Fermi level, and states are counted down to −17 eV. A shell may have gaps between its marks, so its centre is a mean and needn't be a level. Weight in a distant band can pull a mark far out, and the centre too.", "Densities of states are of both spins, and are converged to about 5%, except beside narrow peaks and in dips. Those at the Fermi level are averaged over about 0.1 eV, so beside a steep edge they take in its tail.", "The rest of the states lies in shells that aren't named, such as most elements' outer s, or in no orbital, as between the atoms. Most metals' empty p shells aren't projected on, so their neighbours' counts and shares take in part of that weight.", "These states are calculated without spin–orbit coupling, which would split In 5p.", "The remaining notes are on the crystal's structure and ground state.", "r²SCAN can give a metal moments that are too large, or that the real one lacks, and can choose the wrong order."], "caution": "The crystal's structure or ground state is in some doubt; see the notes after the results.", "structure": {"cell": {"a": 2.958, "c": 20.969}, "sites": [["Ti", "1a", 0, 0, 0], ["Ti", "2g", 0, 0, 0.2049], ["Ti", "2g", 0, 0, 0.4131], ["Zn", "1d", 0.5, 0.5, 0.5], ["In", "2h", 0.5, 0.5, 0.1025], ["In", "2h", 0.5, 0.5, 0.308]], "relaxed_in": "r²SCAN", "starting_structure": "a calculated one from the Alexandria database"}, "values": {"filled_shells": {"Ti 3d": {"electrons_per_atom": 3.0, "centre_eV": -1.39, "lower_mark_eV": -3.9, "upper_mark_eV": -0.3}, "Zn 3d": {"electrons_per_atom": 9.9, "centre_eV": -7.35, "lower_mark_eV": -7.6, "upper_mark_eV": -7.1}, "In 5s": {"electrons_per_atom": 1.1, "centre_eV": -6.36, "lower_mark_eV": -9.1, "upper_mark_eV": -2.8}, "In 5p": {"electrons_per_atom": 2.5, "centre_eV": -3.21, "lower_mark_eV": -7.3, "upper_mark_eV": -1.1}}, "states_at_the_fermi_level_per_eV_per_atom": 0.51, "mean_states_per_eV_per_atom_in_ranges_from_the_fermi_level": {"−1.5 to 0 eV": 0.74, "−0.3 to 0 eV": 0.62, "0 to 0.3 eV": 0.54, "0 to 1.5 eV": 0.95}, "shares_at_the_fermi_level_percent": {"Ti 3d": 84, "In 5p": 8, "In 5s": 1, "the rest": 7}, "states_at_the_fermi_level_per_eV_per_atom_of_its_element": {"Ti 3d": 0.85, "Zn 3d": 0.012, "In 5s": 0.007, "In 5p": 0.098}}, "ground_state": {"method": "r²SCAN", "program": "our DFT code", "energy_above_hull_meV_per_atom": 15, "magnetic_order": "ferrimagnetic", "kind_of_order_is_decided_in_this_method": false}, "notes_on_the_results": {"notes": ["Within 1.5 eV of the Fermi level the density of states, per eV and atom and averaged over about 0.1 eV, is highest (1.61) at the upper end of that range. Within 1.5 eV of the Fermi level it is lowest (0.51) at the Fermi level.", "The remaining notes are on the crystal's structure and ground state.", "The magnetic order is undecided, since the lowest states are too close to rank with confidence."]}, "run_times": {"this_property": ["Our DFT code, r²SCAN single point with density of states, 2 runs (10 atoms, 1,936-point k-mesh for the density of states, spin-polarised): 48 s (432 k-points) and 77 s (972 k-points) on 16 vCPUs (AMD EPYC)."]}}